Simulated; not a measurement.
{"formula": "CaYAuSn", "space_group": "F-43m", "property": "Mössbauer parameters", "of": {"nucleus": "197Au"}, "method": {"name": "r²SCAN", "program": "dft", "known_error": "In our tests on ten salts, and no alloy, its splittings missed the measured ones by 0.4 mm/s on average, and by as much where they were small."}, "notes": ["The parameters are for atoms at rest. They are calculated with harder PAW data than usual. Velocities are for the γ ray of 77.3 keV.", "The line was fitted to shifts from −1.47 to +2.45 mm/s, so one outside that range may be further off.", "The values leave out spin–orbit coupling."], "values": {"sites": {"Au": {"isomer_shift_mm_per_s": null, "quadrupole_splitting_mm_per_s": 0}}}, "structure": {"cell": {"a": 7.405}, "sites": [["Ca", "4a", 0, 0, 0], ["Y", "4b", 0.5, 0.5, 0.5], ["Au", "4c", 0.25, 0.25, 0.25], ["Sn", "4d", 0.75, 0.75, 0.75]], "relaxed_in": "r²SCAN", "starting_structure": "a calculated one from the Alexandria database"}, "ground_state": {"method": "r²SCAN", "program": "dft", "energy_above_hull_meV_per_atom": 69, "magnetic_order": "none"}, "notes_on_the_results": {"notes": ["At Au the isomer shift comes out as +5.75 mm/s.", "By Löwdin's projections, Au's d orbitals hold 9.69 electrons. These counts move charge from anions to cations, so they compare only between sites with like neighbours, and to about 0.03 electron.", "The isomer shift is against a source in Pt, from the density at the nucleus by a straight line that is fitted to the measured shifts of 12 sites. It misses those by nearly a fifth of their range, so the shift isn't given as a value."]}, "run_times": {"this_property": ["r²SCAN single point with electric field gradients, 2 runs (4 atoms, 800 eV cutoff): 40 s (16×16×16 k-mesh) and 1.8 min (22×22×22 k-mesh) on 4 vCPUs (AMD EPYC).", "r²SCAN single point (4 atoms, 13×13×13 k-mesh): 15 s on 4 vCPUs (AMD EPYC).", "Together these used 11 vCPU-minutes."]}}